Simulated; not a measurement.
{"formula": "Pd7Pt5", "space_group": "C2/m", "property": "electric field gradients and quadrupole couplings", "method": {"name": "r²SCAN", "program": "our DFT code", "known_error": "These runs use's own PAW data, which differ from the ground state's."}, "notes": ["The gradients are for atoms at rest. Vzz is the tensor's principal value of largest size. A coupling is the size of eQVzz/h, for the isotope's tabulated quadrupole moment Q (Stone, IAEA, INDC(NDS)-0833, 2021). A site's number counts its element's sites in the structure's order.", "Spin–orbit coupling is left out, which can move the gradients at and beside Pt. In our tests it moved some heavy elements' by next to nothing, and Bi's in Bi₂Se₃ by over half."], "caution": "Some of these results are doubtful; see the notes after them.", "structure": {"cell": {"a": 8.293, "b": 4.692, "c": 9.784, "beta": 106.41}, "sites": [["Pd", "2a", 0, 0, 0], ["Pd", "4i", 0.0827, 0, 0.7497], ["Pd", "4i", 0.1666, 0, 0.4979], ["Pd", "4i", 0.414, 0, 0.7515], ["Pt", "2d", 0, 0.5, 0.5], ["Pt", "4i", 0.2559, 0, 0.2534], ["Pt", "4i", 0.3323, 0, 0.0023]], "relaxed_in": "r²SCAN", "starting_structure": "a calculated one from the Alexandria database"}, "values": {"sites": {"Pd1": {"Vzz_1e21_V_per_m2": -2.35, "asymmetry": 0.3, "isotope": "105Pd", "quadrupole_coupling_size_MHz": 37.5, "highest_NQR_line_MHz": 11.0}, "Pd2": {"Vzz_1e21_V_per_m2": 1.43, "asymmetry": 0.72, "isotope": "105Pd", "quadrupole_coupling_size_MHz": 22.8, "highest_NQR_line_MHz": 6.3}, "Pd3": {"Vzz_1e21_V_per_m2": null}, "Pd4": {"Vzz_1e21_V_per_m2": null}, "Pt1": {"Vzz_1e21_V_per_m2": 1.87, "asymmetry": 0.69, "Vzz_axis": "at 24° to its shortest bond (to Pt)"}, "Pt2": {"Vzz_1e21_V_per_m2": 3.32, "asymmetry": 0.23, "Vzz_axis": "at 22° to its shortest bond (to Pt)"}, "Pt3": {"Vzz_1e21_V_per_m2": 0.91, "asymmetry": 0.1, "Vzz_axis": "at 22° to its shortest bond (to Pt)"}}}, "ground_state": {"method": "r²SCAN", "program": "our DFT code", "energy_above_hull_meV_per_atom": 56, "magnetic_order": "none"}, "notes_on_the_results": {"notes": ["In 10²¹ V/m², Vzz comes out as −0.49 (asymmetry 0.29) at Pd3 and −0.19 (asymmetry 0.02) at Pd4. That isn't given as a value, since it changes much with the k-points.", "At Pt1, a coarser mesh of k-points changes the gradient by 11%.", "At Pt2, a coarser mesh of k-points changes the gradient by 11%.", "At Pt3, a coarser mesh of k-points changes the gradient by 25%.", "By Löwdin's projections in our DFT code, Pt1's d orbitals hold 8.96 electrons, and dxy + dx²−y² − (dxz + dyz)/2 − dz² is +0.07, with z along the axis of Vzz; Pt2's d orbitals hold 8.96 electrons, and dxy + dx²−y² − (dxz + dyz)/2 − dz² is +0.05, with z along the axis of Vzz; Pt3's d orbitals hold 8.94 electrons, and dxy + dx²−y² − (dxz + dyz)/2 − dz² is −0.04, with z along the axis of Vzz. These counts move charge from anions to cations, so they compare only between sites with like neighbours, and to about 0.03 electron. A positive imbalance makes Vzz more positive, but uneven p orbitals, which aren't counted, often outweigh it.", "The gradient at Pd1, Pd2, Pt1, Pt2 and Pt3 is what is left of large parts that cancel. In our repeats of gradients over 0.3 × 10²¹ V/m² that passed our other checks, our DFT code's and VASP's sizes differed by over a quarter at 3 of 36 sites of Pd.", "At Pd1 and Pd2, a coarser mesh of k-points may change the gradient by up to a quarter, or by 0.04 × 10²¹ V/m² where it is small.", "We haven't compared a gradient at Pt1, Pt2 and Pt3 with measurement, so the known error doesn't cover it.", "The remaining notes are on the crystal's structure and ground state.", "Another structure of this formula, one from Alexandria in space group Cm, lies 41 meV per atom below the crystal."]}, "run_times": {"this_property": ["Our DFT code, r²SCAN single point with electric field gradients (12 atoms, 1,152 k-points): 32 s on 16 vCPUs (Intel Xeon).", "Our DFT code, r²SCAN single point with electric field gradients on a coarser k-mesh as a check (12 atoms, 540 k-points): 74 s on 4 vCPUs (Intel Xeon).", "Our DFT code, r²SCAN single point (12 atoms, 540 k-points): 38 s on 16 vCPUs (Intel Xeon).", "Together these used 24 vCPU-minutes."]}}